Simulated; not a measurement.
{"formula": "Rb2PuI4Br2", "space_group": "C2/m", "property": "Bader charges", "method": {"name": "r²SCAN+U (U = 1 eV on Pu), with Bader's analysis of the density", "program": "our DFT code", "known_error": "In our tests on over 100 crystals, our DFT code's and VASP's mean charges of an element differed by 0.01 e in the median, and by about 0.3 e at most, in perchlorates, where our DFT code's match a calculation with all the electrons."}, "notes": ["A Bader charge is not an oxidation state: in a salt it's usually smaller, and in an alloy it also counts how the atoms share the space.", "Our own script averages the atoms' charges, and gives any maximum of the density on a bond between two like atoms of a non-metal or metalloid to those atoms.", "The values leave out spin–orbit coupling.", "The remaining notes are on the crystal's structure and ground state.", "r²SCAN+U can choose the wrong magnetic order, or give one to a crystal that really has none."], "caution": "The crystal's structure or ground state is in some doubt; see the notes after the results.", "values": {"mean_charges_e": {"Rb": 0.87, "Pu": 1.94, "I": -0.6, "Br": -0.65}, "mean_basin_volumes_Å3": {"Rb": 32.5, "Pu": 20.2, "I": 54.0, "Br": 42.7}}, "structure": {"cell": {"a": 14.059, "b": 8.261, "c": 8.596, "beta": 128.92}, "sites": [["Rb", "4i", 0.2496, 0, 0.7757], ["Pu", "2a", 0, 0, 0], ["I", "8j", 0.0367, 0.2514, 0.2864], ["Br", "4i", 0.2446, 0, 0.1765]], "relaxed_in": "r²SCAN+U (U = 1 eV on Pu)", "starting_structure": "a calculated one from the Alexandria database"}, "ground_state": {"method": "r²SCAN+U", "program": "our DFT code", "energy_above_hull_meV_per_atom": 45, "magnetic_order": "antiferromagnetic"}, "notes_on_the_results": {"notes": ["The remaining notes are on the crystal's structure and ground state.", "The ground state's moments on plutonium are the spins alone, without the orbital moments that spin–orbit coupling brings. The real moments on plutonium, and their order, may be quite different, or they may vanish."]}, "run_times": {"this_property": ["Our DFT code, r²SCAN+U single point with Bader charges (18 atoms, 64 k-points, spin-polarised): 2.6 min on 16 vCPUs (Intel Xeon)."]}}